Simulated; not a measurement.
{"formula": "C14H14B2N2O12Pt", "space_group": "P-1", "property": "relaxed structure and formation energy", "method": {"name": "r²SCAN+rVV10", "program": "dft", "known_error": "On molecular and organic crystals with hydrogen in our tests, none with a Hubbard U, it put 14 formation energies 0.1 eV per atom below their measured enthalpies, and made volumes 5% too small, on average. Its competing phases and elements may have used any of our builds. Put on one zero, their energies agreed within 0.13 meV per atom in nine of ten, but about one magnetic run in fifty ended in another state."}, "notes": ["The values with spin–orbit coupling rest on a further run, with no atom moved. All the others leave it out.", "The hull is built from a list of measured and predicted phases of these elements, in the same method. Most of those were relaxed by a learned potential and then loosely by DFT, which in a few left the potential's cell as it was.", "In our tests the cohesive energies of 22 transition metals missed by 0.4 eV per atom on average, and a compound carries its elements' errors in proportion.", "The formation energy leaves out zero-point energy, which matters with so much hydrogen, and in our tests those of compounds rich in N–H bonds lay 0.06 to 0.19 eV per atom below their measured enthalpies.", "The cohesive energy is relative to free atoms, and not to free molecules.", "An organic compound can lie far above the hull and still keep, since its bonds change only over high barriers.", "The groups are judged by their atoms' distances, and leave out bonds to metals.", "A label such as H1 counts that element's sites, in the structure's order.", "Our list of phases has no other structure of this formula, so none was compared.", "With spin–orbit coupling a gap in r²SCAN+rVV10 is usually too narrow, so it needn't be nearer the real one than the gap without."], "caution": "Some of these results are doubtful; see the notes after them.", "values": {"formation_energy_eV_per_atom": -0.679, "energy_above_hull_meV_per_atom": 231, "cohesive_energy_eV_per_atom": 5.19, "band_gap_eV": 1.83, "gap_is_direct": true, "least_direct_gap_eV": 1.83, "density_g_per_cm3": 2.4, "volume_Å3_per_atom": 9.53, "magnetic_order": "none", "formation_energy_with_spin_orbit_eV_per_atom": -0.678, "band_gap_with_spin_orbit_eV": 1.57, "least_direct_gap_with_spin_orbit_eV": 1.57, "covalent_groups_of_non_metals_per_formula_unit": {"C5H7BNO2": 2, "C2O4": 2}, "dimensions_of_bonding": 0, "is_polar": false, "nearest_neighbours_Å": {"H–O": 0.97, "N–H": 1.05, "H–C": 1.08, "C–O": 1.22, "B–O": 1.35, "C–C": 1.38, "Pt–O": 2.01}, "neighbours": {"N": "1 H at 1.05 Å and 2 C at 1.34 Å (C–N–C 123°)", "H1, H3, H5 and H7": "1 C at 1.08 Å", "H2": "1 O at 0.97 Å, facing 1 O at 1.96 Å (O–H···O 176°)", "H4": "1 N at 1.05 Å, facing 1 O at 1.67 Å (N–H···O 178°)", "H6": "1 O at 0.99 Å, facing 1 O at 1.66 Å (O–H···O 173°)", "Pt": "4 O (2 at 2.01 and 2 at 2.02 Å) [PtO₄ square, angles 82 to 98°]", "B": "2 O at 1.35 and 1.37 Å (126° apart) and 1 C at 1.58 Å", "C1 and C5": "1 H at 1.08 Å, 1 N at 1.34 Å and 1 C at 1.38 Å (N–C–C 119 to 120°)", "C2 and C4": "1 H at 1.08 Å and 2 C at 1.38 to 1.40 Å (C–C–C 120°)", "C3": "2 C at 1.40 Å (118° apart) and 1 B at 1.58 Å", "C6 and C7": "2 O at 1.22 to 1.30 Å (124 to 125° apart) and 1 C at 1.54 Å", "O1 and O3": "1 H at 0.97 to 0.99 Å and 1 B at 1.35 to 1.37 Å", "O2 and O4": "1 C at 1.29 to 1.30 Å and 1 Pt at 2.01 to 2.02 Å (C–O–Pt 113°)", "O5 and O6": "1 C at 1.22 to 1.23 Å"}, "shortest_distances_of_other_pairs_Å": {"Pt–Pt": 3.55}, "lowest_mixture_of_other_formulas": [{"formula": "NH4HCO3", "space_group": "Pccn", "share_of_atoms": 0.444, "formation_energy_eV_per_atom": -0.965, "structure_is_from": "the Materials Project"}, {"formula": "C", "share_of_atoms": 0.256}, {"formula": "H3BO3", "space_group": "P3_2", "share_of_atoms": 0.156, "formation_energy_eV_per_atom": -1.633, "structure_is_from": "the Materials Project"}, {"formula": "HBO2", "space_group": "P2_1/c", "share_of_atoms": 0.089, "formation_energy_eV_per_atom": -2.038, "structure_is_from": "the Materials Project"}, {"formula": "CO2", "space_group": "Pa-3", "share_of_atoms": 0.033, "formation_energy_eV_per_atom": -1.384, "structure_is_from": "the Materials Project"}, {"formula": "Pt", "share_of_atoms": 0.022}], "energy_above_that_mixture_meV_per_atom": 231}, "measured": ["Measured at 173 K: a = 3.675 Å, b = 10.513 Å, c = 12.215 Å, α = 102.09°, β = 96.40° and γ = 98.56° (Kara et al., New Journal of Chemistry, 2006; COD 7052290). The relaxed volume is 5.0% smaller. In the measured cell, the relaxed fractional coordinates put every atom but H within 0.10 Å of its measured place, and every H within 0.23 Å. A measured place of H is often rough, above all where it was found with X-rays, which hardly see H and put it too near the atom that it is bonded to.", "Measured: volume 9.90 Å³/atom (173 K, diffraction).", "Measured: volume 10.03 Å³/atom (173 K, diffraction)."], "structure": {"cell": {"a": 3.549, "b": 10.307, "c": 12.201, "alpha": 102.4, "beta": 96.26, "gamma": 96.76}, "sites": [["N", "2i", 0.1913, 0.7033, 0.2056], ["H", "2i", 0.026, 0.4978, 0.8201], ["H", "2i", 0.0413, 0.8761, 0.7044], ["H", "2i", 0.1486, 0.4714, 0.6178], ["H", "2i", 0.2433, 0.6881, 0.1212], ["H", "2i", 0.277, 0.9491, 0.4362], ["H", "2i", 0.3278, 0.3359, 0.3497], ["H", "2i", 0.3952, 0.9052, 0.234], ["Pt", "1a", 0, 0, 0], ["B", "2i", 0.0293, 0.2428, 0.447], ["C", "2i", 0.0404, 0.597, 0.2419], ["C", "2i", 0.0283, 0.3859, 0.6472], ["C", "2i", 0.0587, 0.7409, 0.4267], ["C", "2i", 0.213, 0.8481, 0.3841], ["C", "2i", 0.2775, 0.8272, 0.2728], ["C", "2i", 0.3619, 0.2395, 0.1455], ["C", "2i", 0.4458, 0.2475, 0.0261], ["O", "2i", 0.1197, 0.874, 0.63], ["O", "2i", 0.1424, 0.1319, 0.1511], ["O", "2i", 0.2579, 0.3468, 0.4269], ["O", "2i", 0.2655, 0.1521, 0.9446], ["O", "2i", 0.3297, 0.6581, 0.9869], ["O", "2i", 0.4943, 0.3318, 0.2269]], "relaxed_in": "r²SCAN+rVV10", "before_relaxation": {"source": "a measured one from the Crystallography Open Database", "space_group": "P-1", "cell": {"a": 3.675, "b": 10.513, "c": 12.215, "alpha": 102.09, "beta": 96.4, "gamma": 98.56}, "sites": [["N", "2i", 0.1816, 0.7026, 0.2048], ["H", "2i", 0.0255, 0.4875, 0.8084], ["H", "2i", 0.0401, 0.8719, 0.6899], ["H", "2i", 0.1427, 0.4578, 0.6216], ["H", "2i", 0.2233, 0.6906, 0.1342], ["H", "2i", 0.27, 0.9323, 0.4302], ["H", "2i", 0.2795, 0.3313, 0.3591], ["H", "2i", 0.3752, 0.8964, 0.2417], ["Pt", "1a", 0, 0, 0], ["B", "2i", 0.0324, 0.243, 0.4477], ["C", "2i", 0.0326, 0.5978, 0.2411], ["C", "2i", 0.0352, 0.3842, 0.6482], ["C", "2i", 0.0519, 0.7403, 0.4249], ["C", "2i", 0.2073, 0.846, 0.3826], ["C", "2i", 0.27, 0.8248, 0.271], ["C", "2i", 0.3458, 0.2398, 0.1444], ["C", "2i", 0.4487, 0.245, 0.0256], ["O", "2i", 0.1119, 0.8733, 0.6271], ["O", "2i", 0.1309, 0.1331, 0.1502], ["O", "2i", 0.251, 0.3468, 0.4276], ["O", "2i", 0.28, 0.1482, 0.9442], ["O", "2i", 0.3301, 0.662, 0.9867], ["O", "2i", 0.4692, 0.3324, 0.2239]]}}, "notes_on_the_results": {"notes": ["DFT reaches this structure both by itself and after a learned potential has taken the relaxation's first steps. No distortion of lower symmetry was looked for, except any that an order of spins or orbitals brings, so the crystal may be unstable against one.", "Its volume ends 5% smaller than in the measured structure from which it began. The calculation leaves out thermal and zero-point expansion.", "The strongest bonds, judged by their lengths, form separate C₅H₇BO₂N and PtC₄O₈ groups, and the shortest contact between those is H–O at 1.66 Å. Between atoms other than H it is O–O at 2.65 Å.", "The formation energy is relative to N₂ molecules, H₂ molecules, fcc Pt, α-rhombohedral B, graphite and O₂ molecules.", "No moments survive from a start with parallel spins.", "The band gap is direct, at the zone-boundary point k = (0.5, 0, 0). Here k is in the reciprocal axes of the conventional cell.", "In our tests on crystals of molecules, so narrow a gap in r²SCAN+rVV10 was typically 25 to 40% narrower than HSE06's."]}, "run_times": {"relaxation_and_ground_state": ["The learned potential PET-MAD, first guess at the structure, which DFT may not use (45 atoms): 34 s on 4 vCPUs (AMD EPYC).", "r²SCAN+rVV10 single point, 3 runs (45 atoms): from 9 s (16 k-points) to 26 s (24 k-points, spin-polarised) on 16 vCPUs (Intel Xeon), summing to 51 s.", "r²SCAN+rVV10 relaxation, 4 runs (45 atoms): from 14 s (16 k-points, 5 steps) to 42 s (24 k-points, 13 steps) on 16 vCPUs (Intel Xeon), summing to 1.8 min.", "r²SCAN+rVV10 single point with band energies, 2 runs (45 atoms, 24 k-points): 13 s (bands at 7 k-points) and 25 s (bands at 105 k-points) on 16 vCPUs (Intel Xeon).", "r²SCAN+rVV10+SOC single point with band energies, 2 runs (45 atoms, 16 k-points): 22 s (with a search for the band edges over many further k-points) and 25 s (bands at 9 k-points) on 16 vCPUs (Intel Xeon).", "Together these used 67 vCPU-minutes."]}}